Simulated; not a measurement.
{"material": "amorphous Sr₀.₈Al₀.₂O₀.₈N₀.₂ on 4H-SiC", "family": "amorphous insulators on GaN and silicon carbide", "design": {"channel": "4H-SiC", "host": "Sr", "guest": "Al", "share": 0.2, "nitrogen": 0.2}, "what": "one periodic stack of amorphous Sr₀.₈Al₀.₂O₀.₈N₀.₂ and 4H-SiC(0001), with two interfaces", "formula": "Al10Sr40C120H24N12O49Si120", "method": "Quenched from the melt with the learned potential PET-MAD, and partly relaxed in r²SCAN with the channel's inner planes held. The barriers use this stack's line-up, HSE06 edges for the channel, and dielectric-dependent PBE0 edges for the vibrating glass. The channel is two mirrored halves, whose backs are capped with hydrogen and face each other across a gap.", "check_against_measurements": {"summary": "Barriers for holes were compared with 18 photoemission values from three groups, mostly of simple oxides on GaN. A change of insulator within one group's values was 0.63 eV off, against 1.03 eV for predicting no change, but among the metal oxides alone it was hardly better than predicting no change. Barriers for electrons failed the same check (1.6 eV off, no better than no change), and oxynitrides, the interface's own dipole and the other properties are unchecked.", "properties": {"barrier for holes": {"bar": "missed, with an error in a change of 0.63 eV, where 0.5 was allowed and predicting no change gives 1.03", "least_change_taken_as_resolved": "0.65 eV"}}, "failed": {"barrier for electrons": "an error in a change of 1.63 eV, against a bar of 0.50 and 1.60 for predicting no change"}}, "known_limit": "Against 12 measured cases on GaN and SiC, ten of this method's conduction edges were within about 0.8 eV, as often high as low. MgO's was about 3 eV too low, and that of an oxide of Al and Ti 1.5 eV too high. So a change in the barrier for electrons between insulators was no better than predicting none.", "caveats": ["By our own rule, a cell is partly crystallised if its cations' strongest Bragg peak is over half a perfect crystal's. Glassy ones have 0.15 to 0.4 of it, and some lie between.", "The hybrid's gaps of these glasses can miss those of real films by about 2 eV either way. Silica's is 9.9 eV against a measured 8.9 (Afanas'ev and Stesmans, 2000), and MgO's barriers on GaN are 2.3 eV for holes and 0.1 for electrons, against a measured 1.2 and 2.8 (Supardan and colleagues, 2019)."], "quench_ps": 13.8, "partly_crystallised": false, "strongest_bragg_peak_of_the_cations": 0.167, "barriers_ev": {"electrons": -1.284, "holes": 0.753}, "r2scan_gap_at_one_k_point_ev": 0.666, "largest_force_left_ev_angstrom": 0.055, "structure_from_learned_potential": {"lattice_angstrom": [[9.228, 5.328, 0.0], [-9.228, 5.328, 0.0], [0.0, 0.0, 50.868]], "sites_fractional": [["Si", 0.0075, 0.5043, 0.5425], ["Si", 0.1771, 0.8408, 0.5431], ["Si", 0.9953, 0.9936, 0.5415], ["Si", 0.1611, 0.3285, 0.5393], ["Si", 0.3519, 0.6676, 0.5356], ["Si", 0.3319, 0.1697, 0.5399], ["Si", 0.4978, 0.5236, 0.5344], ["Si", 0.6406, 0.811, 0.5343], ["Si", 0.501, 0.0019, 0.5413], ["Si", 0.6715, 0.3375, 0.5411], ["Si", 0.8198, 0.6644, 0.5383], ["Si", 0.8314, 0.1687, 0.5402], ["C", 0.1758, 0.6704, 0.5292], ["C", 0.3359, 0.0045, 0.527], ["C", 0.1599, 0.1628, 0.5272], ["C", 0.3211, 0.491, 0.5238], ["C", 0.4974, 0.8416, 0.5232], ["C", 0.5029, 0.3458, 0.5284], ["C", 0.6677, 0.668, 0.5215], ["C", 0.8227, 0.9917, 0.5292], ["C", 0.6666, 0.1693, 0.5276], ["C", 0.8375, 0.5037, 0.5281], ["C", 0.9992, 0.8297, 0.5288], ["C", 0.9975, 0.333, 0.5272], ["Si", 0.1681, 0.6678, 0.4905], ["Si", 0.3335, 0.0002, 0.4902], ["Si", 0.1651, 0.1653, 0.4899], ["Si", 0.3301, 0.4973, 0.4877], ["Si", 0.4993, 0.8358, 0.4876], ["Si", 0.5009, 0.3355, 0.49], ["Si", 0.6676, 0.6667, 0.4865], ["Si", 0.8316, 0.9988, 0.4901], ["Si", 0.6664, 0.1673, 0.4901], ["Si", 0.8346, 0.5004, 0.4903], ["Si", 0.001, 0.8331, 0.4906], ["Si", 0.9992, 0.3336, 0.4899], ["C", 0.1667, 0.5, 0.477], ["C", 0.3333, 0.8333, 0.477], ["C", 0.1667, 1.0, 0.477], ["C", 0.3333, 0.3333, 0.477], ["C", 0.5, 0.6667, 0.477], ["C", 0.5, 0.1667, 0.477], ["C", 0.6667, 0.5, 0.477], ["C", 0.8333, 0.8333, 0.477], ["C", 0.6667, 1.0, 0.477], ["C", 0.8333, 0.3333, 0.477], ["C", 0.0, 0.6667, 0.477], ["C", 0.0, 0.1667, 0.477], ["Si", 0.1667, 0.5, 0.4397], ["Si", 0.3333, 0.8333, 0.4397], ["Si", 0.1667, 1.0, 0.4397], ["Si", 0.3333, 0.3333, 0.4397], ["Si", 0.5, 0.6667, 0.4397], ["Si", 0.5, 0.1667, 0.4397], ["Si", 0.6667, 0.5, 0.4397], ["Si", 0.8333, 0.8333, 0.4397], ["Si", 0.6667, 1.0, 0.4397], ["Si", 0.8333, 0.3333, 0.4397], ["Si", 0.0, 0.6667, 0.4397], ["Si", 0.0, 0.1667, 0.4397], ["C", 0.1667, 0.6667, 0.4273], ["C", 0.3333, 0.0, 0.4273], ["C", 0.1667, 0.1667, 0.4273], ["C", 0.3333, 0.5, 0.4273], ["C", 0.5, 0.8333, 0.4273], ["C", 0.5, 0.3333, 0.4273], ["C", 0.6667, 0.6667, 0.4273], ["C", 0.8333, 0.0, 0.4273], ["C", 0.6667, 0.1667, 0.4273], ["C", 0.8333, 0.5, 0.4273], ["C", 0.0, 0.8333, 0.4273], ["C", 0.0, 0.3333, 0.4273], ["Si", 0.1667, 0.6667, 0.3902], ["Si", 0.3333, 0.0, 0.3902], ["Si", 0.1667, 0.1667, 0.3902], ["Si", 0.3333, 0.5, 0.3902], ["Si", 0.5, 0.8333, 0.3902], ["Si", 0.5, 0.3333, 0.3902], ["Si", 0.6667, 0.6667, 0.3902], ["Si", 0.8333, 0.0, 0.3902], ["Si", 0.6667, 0.1667, 0.3902], ["Si", 0.8333, 0.5, 0.3902], ["Si", 0.0, 0.8333, 0.3902], ["Si", 0.0, 0.3333, 0.3902], ["C", 1.0, 0.5, 0.378], ["C", 0.1667, 0.8333, 0.378], ["C", 0.0, 0.0, 0.378], ["C", 0.1667, 0.3333, 0.378], ["C", 0.3333, 0.6667, 0.378], ["C", 0.3333, 0.1667, 0.378], ["C", 0.5, 0.5, 0.378], ["C", 0.6667, 0.8333, 0.378], ["C", 0.5, 1.0, 0.378], ["C", 0.6667, 0.3333, 0.378], ["C", 0.8333, 0.6667, 0.378], ["C", 0.8333, 0.1667, 0.378], ["Si", 1.0, 0.5, 0.3407], ["Si", 0.1667, 0.8333, 0.3407], ["Si", 0.0, 0.0, 0.3407], ["Si", 0.1667, 0.3333, 0.3407], ["Si", 0.3333, 0.6667, 0.3407], ["Si", 0.3333, 0.1667, 0.3407], ["Si", 0.5, 0.5, 0.3407], ["Si", 0.6667, 0.8333, 0.3407], ["Si", 0.5, 1.0, 0.3407], ["Si", 0.6667, 0.3333, 0.3407], ["Si", 0.8333, 0.6667, 0.3407], ["Si", 0.8333, 0.1667, 0.3407], ["C", 0.1667, 0.6667, 0.3283], ["C", 0.3333, 0.0, 0.3283], ["C", 0.1667, 0.1667, 0.3283], ["C", 0.3333, 0.5, 0.3283], ["C", 0.5, 0.8333, 0.3283], ["C", 0.5, 0.3333, 0.3283], ["C", 0.6667, 0.6667, 0.3283], ["C", 0.8333, 0.0, 0.3283], ["C", 0.6667, 0.1667, 0.3283], ["C", 0.8333, 0.5, 0.3283], ["C", 0.0, 0.8333, 0.3283], ["C", 0.0, 0.3333, 0.3283], ["H", 0.1667, 0.6667, 0.3073], ["H", 0.3333, 0.0, 0.3073], ["H", 0.1667, 0.1667, 0.3073], ["H", 0.3333, 0.5, 0.3073], ["H", 0.5, 0.8333, 0.3073], ["H", 0.5, 0.3333, 0.3073], ["H", 0.6667, 0.6667, 0.3073], ["H", 0.8333, 0.0, 0.3073], ["H", 0.6667, 0.1667, 0.3073], ["H", 0.8333, 0.5, 0.3073], ["H", 0.0, 0.8333, 0.3073], ["H", 0.0, 0.3333, 0.3073], ["Si", 0.9895, 0.4948, 0.9997], ["Si", 0.1622, 0.8257, 0.9977], ["Si", 0.0045, 0.0026, 0.9978], ["Si", 0.1692, 0.343, 0.9951], ["Si", 0.3479, 0.6743, 0.9974], ["Si", 0.3371, 0.1751, 0.9989], ["Si", 0.5239, 0.5012, 0.0049], ["Si", 0.6746, 0.8279, 0.9966], ["Si", 0.4964, 0.0037, 0.998], ["Si", 0.6663, 0.357, 0.0051], ["Si", 0.8092, 0.6446, 0.0026], ["Si", 0.829, 0.166, 0.998], ["C", 0.1692, 0.6623, 0.0102], ["C", 0.3273, 0.9988, 0.0107], ["C", 0.168, 0.1718, 0.0105], ["C", 0.3455, 0.5037, 0.0097], ["C", 0.5079, 0.8412, 0.0106], ["C", 0.4928, 0.3269, 0.0167], ["C", 0.6685, 0.6737, 0.0163], ["C", 0.8353, 0.0016, 0.0105], ["C", 0.6645, 0.1759, 0.0104], ["C", 0.839, 0.5029, 0.0165], ["C", 0.9922, 0.8249, 0.0096], ["C", 0.9984, 0.3323, 0.0109], ["Si", 0.1677, 0.6661, 0.0484], ["Si", 0.3318, 0.9994, 0.0485], ["Si", 0.1666, 0.1681, 0.0482], ["Si", 0.3352, 0.5005, 0.0485], ["Si", 0.5017, 0.8347, 0.0483], ["Si", 0.4979, 0.3314, 0.0519], ["Si", 0.6671, 0.669, 0.0515], ["Si", 0.8338, 0.0003, 0.0482], ["Si", 0.6663, 0.168, 0.0489], ["Si", 0.835, 0.5006, 0.0517], ["Si", 0.9983, 0.8317, 0.0485], ["Si", 1.0, 0.3325, 0.0484], ["C", 0.1667, 0.5, 0.0618], ["C", 0.3333, 0.8333, 0.0618], ["C", 0.1667, 1.0, 0.0618], ["C", 0.3333, 0.3333, 0.0618], ["C", 0.5, 0.6667, 0.0618], ["C", 0.5, 0.1667, 0.0618], ["C", 0.6667, 0.5, 0.0618], ["C", 0.8333, 0.8333, 0.0618], ["C", 0.6667, 1.0, 0.0618], ["C", 0.8333, 0.3333, 0.0618], ["C", 0.0, 0.6667, 0.0618], ["C", 0.0, 0.1667, 0.0618], ["Si", 0.1667, 0.5, 0.099], ["Si", 0.3333, 0.8333, 0.099], ["Si", 0.1667, 1.0, 0.099], ["Si", 0.3333, 0.3333, 0.099], ["Si", 0.5, 0.6667, 0.099], ["Si", 0.5, 0.1667, 0.099], ["Si", 0.6667, 0.5, 0.099], ["Si", 0.8333, 0.8333, 0.099], ["Si", 0.6667, 1.0, 0.099], ["Si", 0.8333, 0.3333, 0.099], ["Si", 0.0, 0.6667, 0.099], ["Si", 0.0, 0.1667, 0.099], ["C", 0.1667, 0.6667, 0.1114], ["C", 0.3333, 0.0, 0.1114], ["C", 0.1667, 0.1667, 0.1114], ["C", 0.3333, 0.5, 0.1114], ["C", 0.5, 0.8333, 0.1114], ["C", 0.5, 0.3333, 0.1114], ["C", 0.6667, 0.6667, 0.1114], ["C", 0.8333, 0.0, 0.1114], ["C", 0.6667, 0.1667, 0.1114], ["C", 0.8333, 0.5, 0.1114], ["C", 0.0, 0.8333, 0.1114], ["C", 0.0, 0.3333, 0.1114], ["Si", 0.1667, 0.6667, 0.1485], ["Si", 0.3333, 0.0, 0.1485], ["Si", 0.1667, 0.1667, 0.1485], ["Si", 0.3333, 0.5, 0.1485], ["Si", 0.5, 0.8333, 0.1485], ["Si", 0.5, 0.3333, 0.1485], ["Si", 0.6667, 0.6667, 0.1485], ["Si", 0.8333, 0.0, 0.1485], ["Si", 0.6667, 0.1667, 0.1485], ["Si", 0.8333, 0.5, 0.1485], ["Si", 0.0, 0.8333, 0.1485], ["Si", 0.0, 0.3333, 0.1485], ["C", 1.0, 0.5, 0.1608], ["C", 0.1667, 0.8333, 0.1608], ["C", 0.0, 0.0, 0.1608], ["C", 0.1667, 0.3333, 0.1608], ["C", 0.3333, 0.6667, 0.1608], ["C", 0.3333, 0.1667, 0.1608], ["C", 0.5, 0.5, 0.1608], ["C", 0.6667, 0.8333, 0.1608], ["C", 0.5, 1.0, 0.1608], ["C", 0.6667, 0.3333, 0.1608], ["C", 0.8333, 0.6667, 0.1608], ["C", 0.8333, 0.1667, 0.1608], ["Si", 1.0, 0.5, 0.198], ["Si", 0.1667, 0.8333, 0.198], ["Si", 0.0, 0.0, 0.198], ["Si", 0.1667, 0.3333, 0.198], ["Si", 0.3333, 0.6667, 0.198], ["Si", 0.3333, 0.1667, 0.198], ["Si", 0.5, 0.5, 0.198], ["Si", 0.6667, 0.8333, 0.198], ["Si", 0.5, 1.0, 0.198], ["Si", 0.6667, 0.3333, 0.198], ["Si", 0.8333, 0.6667, 0.198], ["Si", 0.8333, 0.1667, 0.198], ["C", 0.1667, 0.6667, 0.2104], ["C", 0.3333, 0.0, 0.2104], ["C", 0.1667, 0.1667, 0.2104], ["C", 0.3333, 0.5, 0.2104], ["C", 0.5, 0.8333, 0.2104], ["C", 0.5, 0.3333, 0.2104], ["C", 0.6667, 0.6667, 0.2104], ["C", 0.8333, 0.0, 0.2104], ["C", 0.6667, 0.1667, 0.2104], ["C", 0.8333, 0.5, 0.2104], ["C", 0.0, 0.8333, 0.2104], ["C", 0.0, 0.3333, 0.2104], ["H", 0.1667, 0.6667, 0.2314], ["H", 0.3333, 0.0, 0.2314], ["H", 0.1667, 0.1667, 0.2314], ["H", 0.3333, 0.5, 0.2314], ["H", 0.5, 0.8333, 0.2314], ["H", 0.5, 0.3333, 0.2314], ["H", 0.6667, 0.6667, 0.2314], ["H", 0.8333, 0.0, 0.2314], ["H", 0.6667, 0.1667, 0.2314], ["H", 0.8333, 0.5, 0.2314], ["H", 0.0, 0.8333, 0.2314], ["H", 0.0, 0.3333, 0.2314], ["Sr", 0.1869, 0.8801, 0.644], ["Sr", 0.0002, 0.0093, 0.8811], ["O", 0.4985, 0.8199, 0.825], ["O", 0.4089, 0.3995, 0.6277], ["Sr", 0.7671, 0.2625, 0.8873], ["Sr", 0.1285, 0.0057, 0.7424], ["O", 0.7017, 0.959, 0.6289], ["O", 0.3786, 0.216, 0.9678], ["Sr", 0.5107, 0.1463, 0.6935], ["Sr", 0.2063, 0.7101, 0.7012], ["O", 0.9198, 0.7013, 0.6374], ["N", 0.0581, 0.1247, 0.7039], ["Sr", 0.5259, 0.8241, 0.6603], ["O", 0.6367, 0.0148, 0.6899], ["Al", 0.8513, 0.7205, 0.7659], ["O", 0.0128, 0.8513, 0.7828], ["O", 0.6991, 0.6802, 0.7868], ["Al", 0.7787, 0.3458, 0.8297], ["Sr", 0.544, 0.0579, 0.8042], ["O", 0.3589, 0.2479, 0.6733], ["O", 0.003, 0.3048, 0.6226], ["O", 0.2952, 0.1891, 0.7742], ["O", 0.8106, 0.0657, 0.9023], ["Al", 0.007, 0.3379, 0.5877], ["O", 0.8621, 0.8119, 0.736], ["O", 0.3262, 0.4528, 0.7992], ["Sr", 0.4931, 0.4747, 0.7034], ["O", 0.5454, 0.1869, 0.9104], ["N", 0.3916, 0.0961, 0.6226], ["O", 0.6935, 0.0035, 0.7741], ["N", 0.4961, 0.6662, 0.5597], ["Sr", 0.7348, 0.9125, 0.5869], ["O", 0.6412, 0.6879, 0.6771], ["Sr", 0.4824, 0.7035, 0.7827], ["O", 0.0777, 0.0439, 0.6517], ["O", 0.5831, 0.3371, 0.7241], ["Sr", 0.0786, 0.6484, 0.792], ["O", 0.4111, 0.8708, 0.875], ["O", 0.85, 0.1804, 0.5731], ["N", 0.3357, 0.1741, 0.5725], ["Sr", 0.1492, 0.593, 0.9446], ["O", 0.6403, 0.3572, 0.6467], ["Al", 0.3459, 0.8037, 0.843], ["O", 0.9409, 0.3997, 0.8125], ["Sr", 0.2916, 0.0147, 0.9375], ["O", 0.4923, 0.0151, 0.9659], ["Sr", 0.1717, 0.0415, 0.8162], ["Sr", 0.9382, 0.5021, 0.6504], ["Sr", 0.9016, 0.7911, 0.6885], ["O", 0.3152, 0.9392, 0.8282], ["O", 0.0666, 0.8606, 0.9077], ["O", 0.8947, 0.2526, 0.7263], ["Sr", 0.6114, 0.925, 0.9387], ["Sr", 0.4056, 0.1038, 0.869], ["O", 0.9412, 0.4888, 0.9689], ["Al", 0.1797, 0.1038, 0.6813], ["Sr", 0.9573, 0.6852, 0.5919], ["N", 0.5039, 0.9861, 0.5746], ["Sr", 0.2962, 0.6981, 0.5941], ["O", 0.7607, 0.6565, 0.5688], ["O", 0.8059, 0.1547, 0.9658], ["O", 0.635, 0.3268, 0.8095], ["N", 0.195, 0.852, 0.5769], ["O", 0.8579, 0.5594, 0.7647], ["Sr", 0.6543, 0.2689, 0.9517], ["Sr", 0.6549, 0.9201, 0.8634], ["Sr", 0.2305, 0.4321, 0.653], ["Sr", 0.0154, 0.7061, 0.8665], ["O", 0.0251, 0.0053, 0.9658], ["O", 0.1525, 0.8108, 0.9655], ["O", 0.3693, 0.687, 0.9652], ["Sr", 0.435, 0.4981, 0.9516], ["Sr", 0.5531, 0.4033, 0.77], ["Al", 0.2162, 0.2943, 0.7815], ["O", 0.149, 0.3359, 0.7521], ["Al", 0.0663, 0.2805, 0.7188], ["O", 0.9794, 0.9845, 0.5734], ["Al", 0.4459, 0.2632, 0.6413], ["N", 0.249, 0.6705, 0.6484], ["O", 0.6763, 0.3392, 0.573], ["Sr", 0.8807, 0.0991, 0.6592], ["N", 0.6626, 0.4937, 0.9796], ["Sr", 0.1532, 0.1446, 0.6044], ["O", 0.2154, 0.9629, 0.694], ["O", 0.8059, 0.4659, 0.8563], ["Al", 0.3581, 0.0286, 0.5868], ["Sr", 0.5114, 0.4143, 0.585], ["O", 0.4449, 0.5575, 0.743], ["O", 0.1605, 0.3349, 0.5722], ["Sr", 0.909, 0.7705, 0.9469], ["Sr", 0.6669, 0.5999, 0.6381], ["O", 0.9663, 0.6083, 0.6918], ["Sr", 0.8365, 0.4434, 0.7249], ["N", 0.6871, 0.7887, 0.9647], ["O", 0.0533, 0.1857, 0.7993], ["Sr", 0.897, 0.2536, 0.7749], ["O", 0.2186, 0.1633, 0.8586], ["N", 0.8545, 0.827, 0.8481], ["O", 0.7068, 0.1658, 0.8441], ["N", 0.1767, 0.3744, 0.9623], ["Sr", 0.9923, 0.1664, 0.9397], ["Sr", 0.1488, 0.3961, 0.834], ["Sr", 0.7483, 0.975, 0.7276], ["Sr", 0.677, 0.5777, 0.8325], ["O", 0.2017, 0.4605, 0.7066], ["O", 0.1815, 0.6414, 0.8399], ["Sr", 0.6603, 0.1728, 0.6083], ["Al", 0.2677, 0.5183, 0.7401], ["O", 0.2303, 0.6489, 0.752], ["Sr", 0.8368, 0.932, 0.8042], ["N", 0.0243, 0.5057, 0.5762]]}, "structure_after_r2scan": {"lattice_angstrom": [[9.228, 5.328, 0.0], [-9.228, 5.328, 0.0], [0.0, 0.0, 50.868]], "sites_fractional": [["Si", 0.0096, 0.4994, 0.5426], ["Si", 0.1751, 0.8375, 0.5431], ["Si", 0.9967, 0.9932, 0.5408], ["Si", 0.1639, 0.3259, 0.5388], ["Si", 0.3522, 0.6656, 0.5353], ["Si", 0.3324, 0.1657, 0.5401], ["Si", 0.4983, 0.5217, 0.534], ["Si", 0.6419, 0.8105, 0.5338], ["Si", 0.5016, 0.9978, 0.5408], ["Si", 0.6725, 0.3365, 0.5417], ["Si", 0.8203, 0.6652, 0.5385], ["Si", 0.8328, 0.1663, 0.5402], ["C", 0.1749, 0.668, 0.5293], ["C", 0.3357, 0.001, 0.5271], ["C", 0.1624, 0.161, 0.527], ["C", 0.3216, 0.4891, 0.5236], ["C", 0.4977, 0.8392, 0.523], ["C", 0.5028, 0.3431, 0.5287], ["C", 0.6684, 0.6666, 0.5215], ["C", 0.8241, 0.9911, 0.5289], ["C", 0.6675, 0.168, 0.528], ["C", 0.8385, 0.5029, 0.5288], ["C", 0.9995, 0.8288, 0.5286], ["C", 0.9992, 0.3302, 0.5272], ["Si", 0.1685, 0.6674, 0.4904], ["Si", 0.3333, 0.9996, 0.4902], ["Si", 0.1655, 0.1649, 0.4898], ["Si", 0.33, 0.4968, 0.4876], ["Si", 0.4994, 0.8357, 0.4874], ["Si", 0.5008, 0.3355, 0.4901], ["Si", 0.6678, 0.6666, 0.4864], ["Si", 0.8312, 0.9981, 0.4899], ["Si", 0.6667, 0.1672, 0.4903], ["Si", 0.835, 0.5004, 0.4905], ["Si", 0.0011, 0.8327, 0.4905], ["Si", 0.9994, 0.333, 0.4899], ["C", 0.1667, 0.5, 0.477], ["C", 0.3333, 0.8333, 0.477], ["C", 0.1667, 1.0, 0.477], ["C", 0.3333, 0.3333, 0.477], ["C", 0.5, 0.6667, 0.477], ["C", 0.5, 0.1667, 0.477], ["C", 0.6667, 0.5, 0.477], ["C", 0.8333, 0.8333, 0.477], ["C", 0.6667, 1.0, 0.477], ["C", 0.8333, 0.3333, 0.477], ["C", 0.0, 0.6667, 0.477], ["C", 0.0, 0.1667, 0.477], ["Si", 0.1667, 0.5, 0.4397], ["Si", 0.3333, 0.8333, 0.4397], ["Si", 0.1667, 1.0, 0.4397], ["Si", 0.3333, 0.3333, 0.4397], ["Si", 0.5, 0.6667, 0.4397], ["Si", 0.5, 0.1667, 0.4397], ["Si", 0.6667, 0.5, 0.4397], ["Si", 0.8333, 0.8333, 0.4397], ["Si", 0.6667, 1.0, 0.4397], ["Si", 0.8333, 0.3333, 0.4397], ["Si", 0.0, 0.6667, 0.4397], ["Si", 0.0, 0.1667, 0.4397], ["C", 0.1667, 0.6667, 0.4273], ["C", 0.3333, 0.0, 0.4273], ["C", 0.1667, 0.1667, 0.4273], ["C", 0.3333, 0.5, 0.4273], ["C", 0.5, 0.8333, 0.4273], ["C", 0.5, 0.3333, 0.4273], ["C", 0.6667, 0.6667, 0.4273], ["C", 0.8333, 0.0, 0.4273], ["C", 0.6667, 0.1667, 0.4273], ["C", 0.8333, 0.5, 0.4273], ["C", 0.0, 0.8333, 0.4273], ["C", 0.0, 0.3333, 0.4273], ["Si", 0.1667, 0.6667, 0.3902], ["Si", 0.3333, 0.0, 0.3902], ["Si", 0.1667, 0.1667, 0.3902], ["Si", 0.3333, 0.5, 0.3902], ["Si", 0.5, 0.8333, 0.3902], ["Si", 0.5, 0.3333, 0.3902], ["Si", 0.6667, 0.6667, 0.3902], ["Si", 0.8333, 0.0, 0.3902], ["Si", 0.6667, 0.1667, 0.3902], ["Si", 0.8333, 0.5, 0.3902], ["Si", 0.0, 0.8333, 0.3902], ["Si", 0.0, 0.3333, 0.3902], ["C", 1.0, 0.5, 0.378], ["C", 0.1667, 0.8333, 0.378], ["C", 0.0, 0.0, 0.378], ["C", 0.1667, 0.3333, 0.378], ["C", 0.3333, 0.6667, 0.378], ["C", 0.3333, 0.1667, 0.378], ["C", 0.5, 0.5, 0.378], ["C", 0.6667, 0.8333, 0.378], ["C", 0.5, 1.0, 0.378], ["C", 0.6667, 0.3333, 0.378], ["C", 0.8333, 0.6667, 0.378], ["C", 0.8333, 0.1667, 0.378], ["Si", 1.0, 0.5, 0.3407], ["Si", 0.1667, 0.8333, 0.3407], ["Si", 0.0, 0.0, 0.3407], ["Si", 0.1667, 0.3333, 0.3407], ["Si", 0.3333, 0.6667, 0.3407], ["Si", 0.3333, 0.1667, 0.3407], ["Si", 0.5, 0.5, 0.3407], ["Si", 0.6667, 0.8333, 0.3407], ["Si", 0.5, 1.0, 0.3407], ["Si", 0.6667, 0.3333, 0.3407], ["Si", 0.8333, 0.6667, 0.3407], ["Si", 0.8333, 0.1667, 0.3407], ["C", 0.1667, 0.6667, 0.3283], ["C", 0.3333, 0.0, 0.3283], ["C", 0.1667, 0.1667, 0.3283], ["C", 0.3333, 0.5, 0.3283], ["C", 0.5, 0.8333, 0.3283], ["C", 0.5, 0.3333, 0.3283], ["C", 0.6667, 0.6667, 0.3283], ["C", 0.8333, 0.0, 0.3283], ["C", 0.6667, 0.1667, 0.3283], ["C", 0.8333, 0.5, 0.3283], ["C", 0.0, 0.8333, 0.3283], ["C", 0.0, 0.3333, 0.3283], ["H", 0.1667, 0.6667, 0.3073], ["H", 0.3333, 0.0, 0.3073], ["H", 0.1667, 0.1667, 0.3073], ["H", 0.3333, 0.5, 0.3073], ["H", 0.5, 0.8333, 0.3073], ["H", 0.5, 0.3333, 0.3073], ["H", 0.6667, 0.6667, 0.3073], ["H", 0.8333, 0.0, 0.3073], ["H", 0.6667, 0.1667, 0.3073], ["H", 0.8333, 0.5, 0.3073], ["H", 0.0, 0.8333, 0.3073], ["H", 0.0, 0.3333, 0.3073], ["Si", 0.9877, 0.4935, 0.9993], ["Si", 0.1598, 0.823, 0.9983], ["Si", 0.0062, 0.0011, 0.9981], ["Si", 0.1664, 0.341, 0.9951], ["Si", 0.3464, 0.6736, 0.9975], ["Si", 0.3385, 0.1778, 0.9996], ["Si", 0.5235, 0.5018, 0.005], ["Si", 0.675, 0.8277, 0.9967], ["Si", 0.4955, 0.0021, 0.9985], ["Si", 0.6668, 0.3563, 0.0053], ["Si", 0.8091, 0.6443, 0.0036], ["Si", 0.8274, 0.1647, 0.9981], ["C", 0.168, 0.6607, 0.0102], ["C", 0.3266, 0.9988, 0.0105], ["C", 0.1681, 0.1718, 0.0105], ["C", 0.3434, 0.5024, 0.0094], ["C", 0.5072, 0.8398, 0.0105], ["C", 0.4944, 0.3285, 0.0168], ["C", 0.6676, 0.6739, 0.0164], ["C", 0.8365, 0.0012, 0.0102], ["C", 0.6636, 0.1743, 0.0105], ["C", 0.8394, 0.5021, 0.0166], ["C", 0.9922, 0.8246, 0.0101], ["C", 0.9968, 0.3314, 0.0106], ["Si", 0.1673, 0.6653, 0.0484], ["Si", 0.3314, 0.9993, 0.0485], ["Si", 0.1664, 0.168, 0.0483], ["Si", 0.3353, 0.5, 0.0485], ["Si", 0.5017, 0.8345, 0.0483], ["Si", 0.4981, 0.3315, 0.052], ["Si", 0.6669, 0.6691, 0.0516], ["Si", 0.8341, 0.0003, 0.0482], ["Si", 0.6662, 0.1683, 0.049], ["Si", 0.8353, 0.5004, 0.0518], ["Si", 0.9976, 0.8311, 0.0488], ["Si", 0.9997, 0.3323, 0.0484], ["C", 0.1667, 0.5, 0.0618], ["C", 0.3333, 0.8333, 0.0618], ["C", 0.1667, 1.0, 0.0618], ["C", 0.3333, 0.3333, 0.0618], ["C", 0.5, 0.6667, 0.0618], ["C", 0.5, 0.1667, 0.0618], ["C", 0.6667, 0.5, 0.0618], ["C", 0.8333, 0.8333, 0.0618], ["C", 0.6667, 1.0, 0.0618], ["C", 0.8333, 0.3333, 0.0618], ["C", 0.0, 0.6667, 0.0618], ["C", 0.0, 0.1667, 0.0618], ["Si", 0.1667, 0.5, 0.099], ["Si", 0.3333, 0.8333, 0.099], ["Si", 0.1667, 1.0, 0.099], ["Si", 0.3333, 0.3333, 0.099], ["Si", 0.5, 0.6667, 0.099], ["Si", 0.5, 0.1667, 0.099], ["Si", 0.6667, 0.5, 0.099], ["Si", 0.8333, 0.8333, 0.099], ["Si", 0.6667, 1.0, 0.099], ["Si", 0.8333, 0.3333, 0.099], ["Si", 0.0, 0.6667, 0.099], ["Si", 0.0, 0.1667, 0.099], ["C", 0.1667, 0.6667, 0.1114], ["C", 0.3333, 0.0, 0.1114], ["C", 0.1667, 0.1667, 0.1114], ["C", 0.3333, 0.5, 0.1114], ["C", 0.5, 0.8333, 0.1114], ["C", 0.5, 0.3333, 0.1114], ["C", 0.6667, 0.6667, 0.1114], ["C", 0.8333, 0.0, 0.1114], ["C", 0.6667, 0.1667, 0.1114], ["C", 0.8333, 0.5, 0.1114], ["C", 0.0, 0.8333, 0.1114], ["C", 0.0, 0.3333, 0.1114], ["Si", 0.1667, 0.6667, 0.1485], ["Si", 0.3333, 0.0, 0.1485], ["Si", 0.1667, 0.1667, 0.1485], ["Si", 0.3333, 0.5, 0.1485], ["Si", 0.5, 0.8333, 0.1485], ["Si", 0.5, 0.3333, 0.1485], ["Si", 0.6667, 0.6667, 0.1485], ["Si", 0.8333, 0.0, 0.1485], ["Si", 0.6667, 0.1667, 0.1485], ["Si", 0.8333, 0.5, 0.1485], ["Si", 0.0, 0.8333, 0.1485], ["Si", 0.0, 0.3333, 0.1485], ["C", 1.0, 0.5, 0.1608], ["C", 0.1667, 0.8333, 0.1608], ["C", 0.0, 0.0, 0.1608], ["C", 0.1667, 0.3333, 0.1608], ["C", 0.3333, 0.6667, 0.1608], ["C", 0.3333, 0.1667, 0.1608], ["C", 0.5, 0.5, 0.1608], ["C", 0.6667, 0.8333, 0.1608], ["C", 0.5, 1.0, 0.1608], ["C", 0.6667, 0.3333, 0.1608], ["C", 0.8333, 0.6667, 0.1608], ["C", 0.8333, 0.1667, 0.1608], ["Si", 1.0, 0.5, 0.198], ["Si", 0.1667, 0.8333, 0.198], ["Si", 0.0, 0.0, 0.198], ["Si", 0.1667, 0.3333, 0.198], ["Si", 0.3333, 0.6667, 0.198], ["Si", 0.3333, 0.1667, 0.198], ["Si", 0.5, 0.5, 0.198], ["Si", 0.6667, 0.8333, 0.198], ["Si", 0.5, 1.0, 0.198], ["Si", 0.6667, 0.3333, 0.198], ["Si", 0.8333, 0.6667, 0.198], ["Si", 0.8333, 0.1667, 0.198], ["C", 0.1667, 0.6667, 0.2104], ["C", 0.3333, 0.0, 0.2104], ["C", 0.1667, 0.1667, 0.2104], ["C", 0.3333, 0.5, 0.2104], ["C", 0.5, 0.8333, 0.2104], ["C", 0.5, 0.3333, 0.2104], ["C", 0.6667, 0.6667, 0.2104], ["C", 0.8333, 0.0, 0.2104], ["C", 0.6667, 0.1667, 0.2104], ["C", 0.8333, 0.5, 0.2104], ["C", 0.0, 0.8333, 0.2104], ["C", 0.0, 0.3333, 0.2104], ["H", 0.1667, 0.6667, 0.2314], ["H", 0.3333, 0.0, 0.2314], ["H", 0.1667, 0.1667, 0.2314], ["H", 0.3333, 0.5, 0.2314], ["H", 0.5, 0.8333, 0.2314], ["H", 0.5, 0.3333, 0.2314], ["H", 0.6667, 0.6667, 0.2314], ["H", 0.8333, 0.0, 0.2314], ["H", 0.6667, 0.1667, 0.2314], ["H", 0.8333, 0.5, 0.2314], ["H", 0.0, 0.8333, 0.2314], ["H", 0.0, 0.3333, 0.2314], ["Sr", 0.1957, 0.8582, 0.6436], ["Sr", 0.0074, 0.9854, 0.8812], ["O", 0.5037, 0.7811, 0.8268], ["O", 0.4256, 0.3835, 0.6291], ["Sr", 0.7506, 0.2182, 0.8858], ["Sr", 0.1482, 0.9784, 0.7431], ["O", 0.7109, 0.9471, 0.629], ["O", 0.3827, 0.2251, 0.9684], ["Sr", 0.5285, 0.124, 0.6914], ["Sr", 0.2238, 0.6857, 0.7013], ["O", 0.9346, 0.6719, 0.6374], ["N", 0.0695, 0.0949, 0.7061], ["Sr", 0.5425, 0.799, 0.6605], ["O", 0.6565, 0.9909, 0.6905], ["Al", 0.8779, 0.6912, 0.7671], ["O", 0.0385, 0.8216, 0.7848], ["O", 0.7242, 0.6452, 0.788], ["Al", 0.8069, 0.3157, 0.8287], ["Sr", 0.5585, 0.0194, 0.8075], ["O", 0.3629, 0.2221, 0.6739], ["O", 0.0193, 0.2927, 0.6225], ["O", 0.3189, 0.1632, 0.7743], ["O", 0.8247, 0.0499, 0.9017], ["Al", 0.0158, 0.3282, 0.5875], ["O", 0.8854, 0.7863, 0.7379], ["O", 0.3526, 0.4212, 0.801], ["Sr", 0.5082, 0.4449, 0.7034], ["O", 0.5413, 0.1545, 0.9116], ["N", 0.3936, 0.0765, 0.6224], ["O", 0.7094, 0.964, 0.7765], ["N", 0.4961, 0.6637, 0.5592], ["Sr", 0.7399, 0.8992, 0.5864], ["O", 0.6598, 0.6646, 0.6781], ["Sr", 0.5092, 0.6756, 0.7836], ["O", 0.0816, 0.0158, 0.6531], ["O", 0.5992, 0.3068, 0.7238], ["Sr", 0.1077, 0.62, 0.7919], ["O", 0.4379, 0.8339, 0.8788], ["O", 0.8532, 0.1757, 0.5732], ["N", 0.3386, 0.1667, 0.5728], ["Sr", 0.1494, 0.5927, 0.9444], ["O", 0.642, 0.3221, 0.65], ["Al", 0.3594, 0.7633, 0.8474], ["O", 0.9731, 0.3806, 0.8124], ["Sr", 0.2855, 0.0128, 0.9423], ["O", 0.4895, 0.0128, 0.9663], ["Sr", 0.2089, 0.0255, 0.8162], ["Sr", 0.9647, 0.4808, 0.6498], ["Sr", 0.9185, 0.7637, 0.6899], ["O", 0.3187, 0.8967, 0.834], ["O", 0.1172, 0.8621, 0.9035], ["O", 0.9118, 0.2236, 0.729], ["Sr", 0.5955, 0.9131, 0.9383], ["Sr", 0.3569, 0.0221, 0.8782], ["O", 0.9382, 0.4852, 0.9682], ["Al", 0.1872, 0.076, 0.6823], ["Sr", 0.953, 0.6627, 0.5911], ["N", 0.5024, 0.9757, 0.5742], ["Sr", 0.3024, 0.6944, 0.5933], ["O", 0.7642, 0.6627, 0.5691], ["O", 0.8007, 0.1526, 0.9658], ["O", 0.6627, 0.2913, 0.8079], ["N", 0.1915, 0.8446, 0.5773], ["O", 0.8901, 0.534, 0.7642], ["Sr", 0.6526, 0.2645, 0.9521], ["Sr", 0.6743, 0.8845, 0.8639], ["Sr", 0.2454, 0.4111, 0.6532], ["Sr", 0.0234, 0.675, 0.8642], ["O", 0.0312, 0.9984, 0.9659], ["O", 0.1433, 0.8008, 0.9661], ["O", 0.3684, 0.6857, 0.965], ["Sr", 0.4279, 0.4896, 0.9522], ["Sr", 0.5749, 0.3726, 0.7694], ["Al", 0.2396, 0.2683, 0.7821], ["O", 0.1699, 0.3135, 0.7537], ["Al", 0.0838, 0.254, 0.7208], ["O", 0.983, 0.9857, 0.5728], ["Al", 0.4508, 0.2393, 0.642], ["N", 0.2643, 0.6514, 0.6503], ["O", 0.6783, 0.3417, 0.5739], ["Sr", 0.8898, 0.0776, 0.6595], ["N", 0.6653, 0.497, 0.9799], ["Sr", 0.1534, 0.1267, 0.6043], ["O", 0.2251, 0.9352, 0.6943], ["O", 0.8188, 0.4294, 0.8557], ["Al", 0.3592, 0.0189, 0.5865], ["Sr", 0.504, 0.4092, 0.5846], ["O", 0.4659, 0.5244, 0.7439], ["O", 0.1685, 0.3282, 0.5719], ["Sr", 0.8974, 0.7588, 0.9486], ["Sr", 0.6836, 0.5672, 0.6397], ["O", 0.9822, 0.579, 0.6919], ["Sr", 0.853, 0.411, 0.7246], ["N", 0.6918, 0.7912, 0.9645], ["O", 0.0764, 0.1536, 0.7995], ["Sr", 0.9115, 0.2178, 0.7771], ["O", 0.2192, 0.1428, 0.8579], ["N", 0.8519, 0.7839, 0.8502], ["O", 0.7461, 0.1345, 0.8417], ["N", 0.1718, 0.3702, 0.9619], ["Sr", 0.9823, 0.1532, 0.9412], ["Sr", 0.1698, 0.3574, 0.8357], ["Sr", 0.7689, 0.9488, 0.7285], ["Sr", 0.6793, 0.5308, 0.8324], ["O", 0.2179, 0.4336, 0.7079], ["O", 0.1966, 0.5991, 0.8467], ["Sr", 0.6633, 0.1607, 0.6072], ["Al", 0.2914, 0.4936, 0.741], ["O", 0.2667, 0.6315, 0.7535], ["Sr", 0.862, 0.8973, 0.806], ["N", 0.0333, 0.497, 0.5763]]}, "definitions": "The barrier for holes is the channel's valence edge less the insulator's, and that for electrons is the insulator's conduction edge less the channel's. By our own rule, the glass's valence edge passes over one filled level for every 20 anions, which in oxides usually puts it 0.2 to 0.7 eV under the highest, and with nitrogen can put it further. Its conduction edge passes over up to as many empty levels that are spread over fewer than ten atoms.", "run_times": ["r²SCAN and HSE06 on the channel's crystal (8 atoms): 8 s on 16 vCPUs (Intel Xeon).", "melt, quench and vibrations of the glass with PET-MAD, 6 runs (110 atoms): 1,805 to 2,743 s each on 4 vCPUs (AMD EPYC).", "r²SCAN relaxation of the glass in the DFT code, 5 runs (110 atoms): 132 to 558 s each on 16 vCPUs (AMD EPYC, Intel Xeon).", "levels of the glass in the DFT code, once with HSE06 and twice with dielectric-dependent PBE0, 5 runs (110 atoms): 309 to 393 s each on 16 vCPUs (AMD EPYC).", "r²SCAN relaxation of the glass in the DFT code, with no result: 374 s on 16 vCPUs (Intel Xeon).", "melt and quench of the insulator on the channel with PET-MAD, 10 runs (279 atoms): 952 to 2,575 s each on 16 vCPUs (AMD EPYC).", "r²SCAN relaxation of the stack in the DFT code, 10 runs (375 atoms): 271 to 1,254 s each on 16 vCPUs (AMD EPYC, Intel Xeon)."]}